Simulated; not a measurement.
{"formula": "Ca3Si2O6(OH)2·2H2O", "space_group": "Cc", "property": "dielectric response", "method": {"name": "r²SCAN perturbation theory, at 0 K", "program": "dft"}, "notes": ["Any group that turns in the real crystal, and would add to the static permittivity, is held here in one orientation.", "The indices and the reflectance, at normal incidence, hold well below the gap and above the vibrations, and the polarisability is by Clausius and Mossotti's relation. A single permittivity is a mean over directions, and the single index and the reflectance follow from the mean electronic permittivity. The principal indices are listed lowest first, and the birefringence is their spread.", "Tensors have x along a and y in the plane of a and b, and a Born tensor is that of the atom at its site's listed position, with a row for each direction of the field. An element's sites are numbered in the structure's order.", "The listed frequencies are harmonic, at Γ and transverse, with each degenerate set given once. Stability away from Γ wasn't calculated.", "The static permittivity is for a cell that keeps its shape, so it leaves out any part from a piezoelectric strain.", "The remaining notes are on the crystal's structure and ground state.", "The gap in r²SCAN is typically 20 to 30% too narrow, by our tests."], "caution": "Some of these results are doubtful; see the notes after them.", "structure": {"cell": {"a": 16.212, "b": 5.627, "c": 11.612, "beta": 126.37}, "sites": [["Ca", "4a", 0, 0.2004, 0], ["Ca", "4a", 0.1187, 0.2195, 0.8212], ["Ca", "4a", 0.1836, 0.2878, 0.5786], ["H", "4a", 0.2979, 0.3002, 0.1577], ["H", "4a", 0.3233, 0.1554, 0.5223], ["H", "4a", 0.3267, 0.3665, 0.054], ["H", "4a", 0.3496, 0.0225, 0.7887], ["H", "4a", 0.4063, 0.262, 0.9522], ["H", "4a", 0.4375, 0.112, 0.0852], ["Si", "4a", 0.2222, 0.2314, 0.2888], ["Si", "4a", 0.4738, 0.1974, 0.7893], ["O", "4a", 0.0345, 0.0597, 0.3691], ["O", "4a", 0.0439, 0.4772, 0.8938], ["O", "4a", 0.1499, 0.0151, 0.1834], ["O", "4a", 0.1623, 0.4801, 0.2268], ["O", "4a", 0.2459, 0.1555, 0.4454], ["O", "4a", 0.2678, 0.3591, 0.0575], ["O", "4a", 0.3308, 0.2315, 0.3107], ["O", "4a", 0.3644, 0.1945, 0.7764], ["O", "4a", 0.4368, 0.2813, 0.0546], ["O", "4a", 0.4414, 0.159, 0.6293]], "relaxed_in": "r²SCAN", "starting_structure": "a calculated one from the Materials Project"}, "values": {"static_permittivity": 8.04, "electronic_permittivity": 2.7, "ionic_permittivity": 5.34, "refractive_index": 1.64, "principal_refractive_indices": [1.635, 1.639, 1.652], "birefringence": 0.017, "reflectance_below_the_gap": 0.059, "electronic_polarisability_Å3_per_formula_unit": 18.4, "static_permittivity_tensor": [[7.55, 0, 0.53], [0, 7.99, 0], [0.53, 0, 8.57]], "electronic_permittivity_tensor": [[2.68, 0, -0.02], [0, 2.69, 0], [-0.02, 0, 2.72]], "born_charges_e": [{"site": "Ca1", "mean": 2.38, "tensor": [[2.41, -0.14, 0.06], [-0.15, 2.25, -0.03], [0, -0.07, 2.5]]}, {"site": "Ca2", "mean": 2.4, "tensor": [[2.42, -0.06, -0.22], [-0.01, 2.62, -0.03], [-0.14, 0.03, 2.17]]}, {"site": "Ca3", "mean": 2.35, "tensor": [[2.3, -0.02, 0.01], [-0.03, 2.28, -0.05], [-0.04, -0.02, 2.46]]}, {"site": "H1", "mean": 0.76, "tensor": [[0.44, 0.14, -0.49], [0.14, 0.45, -0.35], [-0.45, -0.35, 1.39]]}, {"site": "H2", "mean": 0.81, "tensor": [[0.97, -0.02, 0.67], [-0.05, 0.26, -0.05], [0.87, 0, 1.21]]}, {"site": "H3", "mean": 0.59, "tensor": [[1.03, -0.09, -0.08], [-0.16, 0.44, 0.03], [-0.05, 0.02, 0.3]]}, {"site": "H4", "mean": 0.79, "tensor": [[0.56, 0.73, -0.09], [0.5, 1.5, -0.19], [-0.03, -0.09, 0.29]]}, {"site": "H5", "mean": 0.61, "tensor": [[0.44, -0.04, -0.29], [-0.05, 0.33, 0.12], [-0.26, 0.07, 1.06]]}, {"site": "H6", "mean": 0.74, "tensor": [[0.37, 0.27, -0.08], [0.22, 1.38, -0.43], [-0.08, -0.5, 0.46]]}, {"site": "Si1", "mean": 2.93, "tensor": [[2.97, -0.01, 0.19], [-0.11, 2.92, -0.07], [0.05, -0.12, 2.88]]}, {"site": "Si2", "mean": 2.96, "tensor": [[2.88, 0.05, 0.05], [0.13, 2.85, 0.13], [-0.08, 0.07, 3.15]]}, {"site": "O1", "mean": -1.84, "tensor": [[-1.6, 0.2, -0.01], [0.21, -2.24, 0.33], [0.01, 0.29, -1.67]]}, {"site": "O2", "mean": -1.85, "tensor": [[-1.63, 0.12, -0.08], [0.07, -2.08, 0.28], [-0.04, 0.31, -1.84]]}, {"site": "O3", "mean": -1.87, "tensor": [[-1.62, -0.1, -0.12], [-0.07, -2.11, -0.27], [-0.1, -0.28, -1.87]]}, {"site": "O4", "mean": -1.83, "tensor": [[-1.63, 0.27, 0.05], [0.29, -2.27, 0.21], [0.06, 0.22, -1.59]]}, {"site": "O5", "mean": -1.68, "tensor": [[-1.68, -0.06, -0.07], [-0.02, -1.09, 0.06], [-0.08, 0.11, -2.29]]}, {"site": "O6", "mean": -1.32, "tensor": [[-1.3, -0.01, 0.32], [0.09, -1.09, 0.11], [0.21, 0.13, -1.58]]}, {"site": "O7", "mean": -1.9, "tensor": [[-2.24, 0.23, -0.12], [0.13, -1.67, 0.02], [-0.08, 0.06, -1.79]]}, {"site": "O8", "mean": -1.71, "tensor": [[-2.06, -0.39, -0.01], [-0.29, -1.63, 0.1], [-0.02, 0, -1.46]]}, {"site": "O9", "mean": -1.38, "tensor": [[-1.26, -0.11, 0.17], [-0.1, -1.5, 0.21], [0.17, 0.31, -1.37]]}, {"site": "O10", "mean": -1.93, "tensor": [[-1.76, 0.05, 0.15], [0.03, -1.59, -0.16], [0.08, -0.23, -2.43]]}], "infrared_active_frequencies_cm-1": [54, 79, 90, 104, 121, 124, 126, 132, 132, 139, 146, 148, 156, 163, 165, 174, 176, 177, 180, 182, 194, 195, 205, 212, 220, 226, 227, 232, 239, 239, 247, 247, 251, 257, 259, 264, 264, 270, 281, 287, 288, 292, 294, 298, 301, 312, 315, 323, 327, 342, 354, 373, 377, 392, 394, 400, 402, 420, 431, 465, 469, 475, 475, 493, 504, 504, 520, 524, 528, 535, 540, 697, 698, 725, 730, 777, 777, 800, 805, 836, 840, 867, 867, 873, 880, 882, 890, 912, 912, 922, 929, 952, 953, 964, 967, 971, 976, 978, 1008, 1085, 1085, 1123, 1136, 1317, 1324, 1340, 1342, 1711, 1711, 1739, 1740, 2509, 2513, 2619, 2625, 2799, 2811, 2812, 2845, 3309, 3322, 3456, 3458], "permittivity_that_each_adds": [0.21, 0.01, 0.01, 0.01, 0.1, 0.13, 0.25, 0.25, 0.06, 0.04, 0.06, 0.21, 0.03, 0.14, 0.09, 0.07, 0.02, 0.04, 0.06, 0.04, 0.07, 0.04, 0.08, 0.0, 0.04, 0.03, 0.08, 0.06, 0.19, 0.06, 0.22, 0.1, 0.05, 0.12, 0.03, 0.11, 0.05, 0.0, 0.24, 0.14, 0.08, 0.0, 0.15, 0.04, 0.02, 0.03, 0.05, 0.12, 0.02, 0.0, 0.08, 0.0, 0.0, 0.02, 0.0, 0.04, 0.0, 0.05, 0.0, 0.02, 0.03, 0.03, 0.2, 0.02, 0.1, 0.0, 0.0, 0.01, 0.0, 0.0, 0.01, 0.0, 0.03, 0.02, 0.01, 0.0, 0.04, 0.03, 0.0, 0.0, 0.01, 0.02, 0.0, 0.03, 0.01, 0.04, 0.0, 0.01, 0.08, 0.04, 0.01, 0.0, 0.02, 0.03, 0.01, 0.01, 0.0, 0.03, 0.01, 0.0, 0.0, 0.02, 0.0, 0.01, 0.0, 0.01, 0.0, 0.0, 0.0, 0.0, 0.0, 0.0, 0.03, 0.03, 0.01, 0.01, 0.01, 0.03, 0.01, 0.01, 0.0, 0.01, 0.0], "other_optical_frequencies_cm-1": [], "highest_polar_longitudinal_frequency_cm-1": 3469}, "measured": ["Measured: refractive index 1.62 (afwillite, powder, mean index).", "Measured: refractive index 1.62 (afwillite, at 589 nm)."], "ground_state": {"method": "r²SCAN", "program": "dft", "energy_above_hull_meV_per_atom": 0, "magnetic_order": "none"}, "notes_on_the_results": {"notes": ["Of the 5.34 that the ions add to the mean permittivity, 0.25 comes from the vibration at 126 cm⁻¹ (kinetic energy 58% Ca and 37% O). The lowest vibration that adds 0.1 or more is at 54 cm⁻¹ (55% O, 31% Ca and 12% Si), and adds 0.21. The polar vibrations' mean frequency, weighted by what each adds and taken over inverse squares, is 167 cm⁻¹.", "The lowest optical vibration's kinetic energy is 55% O, 31% Ca and 12% Si, and the highest one's 94% H.", "A proton lies in a short hydrogen bond, which harmonic vibrations describe poorly."], "on_the_method": {"known_error": "In our tests against measurements, in r²SCAN, electronic permittivities of main-group and closed-shell compounds were typically 4% too high (65 crystals), and static ones under 20 were 4% off (85, mostly measured at room temperature), but no tested crystal was molecular or hydrogen-bonded."}}, "run_times": {"this_property": ["r²SCAN DFPT Γ-point phonons, permittivity and Born charges with their ground state (42 atoms, 24 k-points, further k-points of its own for the field's response): 3.4 min on 16 vCPUs (Intel Xeon)."]}}